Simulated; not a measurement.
{"formula": "Zr4C2P", "space_group": "Cmcm", "property": "plasma frequency and Fermi velocity", "method": {"name": "r²SCAN", "program": "The DFT code and BoltzTraP2 26.3.1", "known_error": "In our tests on 28 metals, its plasma frequencies missed the measured ones by 13% in the median and were mostly too high, most of all in the magnets Fe and FeSn, at 1.7 and 2.6 times the measured."}, "notes": ["BoltzTraP2 interpolated the bands from 430 irreducible k-points. The sums over the Fermi surface are at 300 K, without spin–orbit coupling. The plasma frequency is Drude's, unscreened. All electrons are taken to have one mean free path λ, which isn't calculated. Correlations that make electrons heavier are left out."], "values": {"plasma_frequency_eV": 2.84, "rms_fermi_velocity_1e5_m_per_s": 4.0, "resistivity_times_mean_free_path_1e-16_ohm_m2": 25.8, "lowest_plasma_frequency_eV": 2.48, "highest_plasma_frequency_eV": 3.29, "resistivity_times_mean_free_path_along_best_axis_1e-16_ohm_m2": 20.1, "resistivity_times_mean_free_path_along_worst_axis_1e-16_ohm_m2": 33.0}, "structure": {"cell": {"a": 3.444, "b": 11.117, "c": 11.573}, "sites": [["Zr", "4a", 0, 0, 0], ["Zr", "4c", 0, 0.4337, 0.25], ["Zr", "8f", 0, 0.2667, 0.61], ["C", "8f", 0, 0.3635, 0.0631], ["P", "4c", 0, 0.1068, 0.25]], "relaxed_in": "r²SCAN", "starting_structure": "a calculated one from the Alexandria database"}, "ground_state": {"method": "r²SCAN", "program": "dft", "energy_above_hull_meV_per_atom": 28, "magnetic_order": "none"}, "notes_on_the_results": {"notes": ["The plasma frequency is 3.29 eV along a, 2.67 along b and 2.48 along c, with a root mean square of 2.84. On their own k-mesh, these sums have 0.30 states per eV and atom at the Fermi level.", "The resistivity times λ is 20.1 × 10⁻¹⁶ Ω m² along a, 27.5 along b and 33.0 along c, with a harmonic mean of 25.8."]}, "run_times": {"this_property": ["r²SCAN single point with band energies, 5 runs (14 atoms, 192 k-points): from 11 s (bands at 68 k-points) to 22 s (bands at 320 k-points) on 16 vCPUs (AMD EPYC), summing to 84 s.", "BoltzTraP2, band interpolation and Boltzmann transport, 3 runs (14 atoms, 6 bands): from 2 s (68 irreducible k-points) to 3 s (430 irreducible k-points) on 4 vCPUs (AMD EPYC), summing to 8 s.", "Together these used 23 vCPU-minutes."]}}